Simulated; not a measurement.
{"formula": "C12H8CoN2O6", "space_group": "C2/c", "property": "magnetic ground state among collinear orders", "method": {"name": "r²SCAN+rVV10", "program": "dft", "known_error": "On insulators without a U in our tests, it told rightly whether a magnet has a net moment or is an antiferromagnet in 124 of 135, missed measured ordered moments by 0.4 μB on average, and gave an order to 9 of 22 that really have none. Its competing phases and elements may have used any of our builds. Put on one zero, their energies agreed within 0.13 meV per atom in nine of ten, but about one magnetic run in fifty ended in another state."}, "notes": ["The moments are spins alone, and a site's is that within a sphere whose radius is about 0.4 of its atom's shortest bond.", "A label such as O1 counts that element's sites, in the structure's order.", "Without a U, the gap in r²SCAN+rVV10 of a compound with moments on an open d shell can be several times too narrow."], "caution": "Some of these results are doubtful; see the notes after them.", "structure": {"cell": {"a": 13.872, "b": 5.447, "c": 15.014, "beta": 95.16}, "sites": [["N", "8f", 0.1619, 0.2509, 0.3695], ["H", "8f", 0.0691, 0.3268, 0.4655], ["H", "8f", 0.1245, 0.0231, 0.0614], ["H", "8f", 0.1752, 0.305, 0.1351], ["H", "8f", 0.2413, 0.3417, 0.7222], ["Co", "4e", 0, 0.4241, 0.25], ["C", "8f", 0.0273, 0.0802, 0.7075], ["C", "8f", 0.1246, 0.2013, 0.4479], ["C", "8f", 0.1574, 0.0054, 0.4994], ["C", "8f", 0.231, 0.147, 0.9724], ["C", "8f", 0.232, 0.1062, 0.3405], ["C", "8f", 0.2328, 0.4097, 0.1093], ["O", "8f", 0.0473, 0.128, 0.1772], ["O", "8f", 0.0473, 0.2834, 0.6751], ["O", "8f", 0.1308, 0.4434, 0.3223]], "relaxed_in": "r²SCAN+rVV10", "starting_structure": "a measured one from the Crystallography Open Database"}, "values": {"magnetic_order": "antiferromagnetic", "kind_of_order_is_decided_in_this_method": true, "net_moment_μB_per_formula_unit": 0.0, "site_moments_μB": {"Co": [2.52, -2.52], "O1": [0.03, -0.03]}, "list_of_orders": [{"order": "the ground state's order (spins opposed in all of the Co–Co pairs at 5.45 Å, half at 7.45 Å and half at 7.55 Å)", "energy_meV_per_magnetic_atom": -16.4}, {"order": "spins opposed in all of the Co–Co pairs at 5.45 Å, half at 7.45 Å and none at 7.55 Å", "energy_meV_per_magnetic_atom": -14.0}, {"order": "spins opposed in all of the Co–Co pairs at 5.45 Å, half at 7.45 Å and all at 7.55 Å", "energy_meV_per_magnetic_atom": -14.0}, {"order": "spins opposed in none of the Co–Co pairs at 5.45 Å, none at 7.45 Å and all at 7.55 Å", "energy_meV_per_magnetic_atom": -4.6}, {"order": "parallel spins", "energy_meV_per_magnetic_atom": 0}]}, "ground_state": {"method": "r²SCAN+rVV10", "program": "dft", "energy_above_hull_meV_per_atom": 314}, "notes_on_the_results": {"notes": ["By their coarse meshes of k-points, the list's energies can be several meV off.", "Spins are opposed in all of the Co–Co pairs at 5.45 Å and in half at 7.45 Å. The spins form (1 1 −1) layers 1.7 to 3.2 Å apart, two up and two down.", "This is the lowest state found from ten collinear starts. The list's distances and energies, per Co, are from rougher runs with fewer k-points, on the structure relaxed from parallel spins. With the two compared states relaxed and with the full k-points, this state lies 16.5 meV per Co below parallel spins. The list leaves out further states, from −4.6 up."]}}